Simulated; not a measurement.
{"formula": "NiAlP", "space_group": "F-43m", "property": "relaxed structure and formation energy", "method": {"name": "r²SCAN", "program": "dft", "known_error": "On compounds other than oxides and halides in our tests, it missed measured formation enthalpies by 0.06 eV per atom and volumes by 1.6% on average. Its competing phases and elements may have used any of our builds. Put on one zero, their energies agreed within 0.13 meV per atom in nine of ten, but about one magnetic run in fifty ended in another state."}, "notes": ["A learned potential took the relaxation's first steps, and DFT finished it. No distortion of lower symmetry was looked for, except any that an order of spins or orbitals brings, so the crystal may be unstable against one.", "The hull is built from a list of measured and predicted phases of these elements, in the same method. Most of those were relaxed by a learned potential and then loosely by DFT, which in a few left the potential's cell as it was.", "In our tests the cohesive energies of 22 transition metals missed by 0.4 eV per atom on average, and a compound carries its elements' errors in proportion.", "The states at the Fermi level are averaged over about 0.1 eV.", "The formation energy is relative to ferromagnetic fcc Ni, fcc Al and black P (measured enthalpies usually start from red P or else from white P, which lies higher).", "Our list of phases has no other structure of this formula, so none was compared."], "values": {"formation_energy_eV_per_atom": -0.561, "energy_above_hull_meV_per_atom": 95, "cohesive_energy_eV_per_atom": 4.44, "band_gap_eV": 0.0, "states_at_fermi_level_per_eV_per_atom": 0.16, "unenhanced_sommerfeld_coefficient_mJ_per_K2_per_mol_of_atoms": 0.37, "density_g_per_cm3": 4.84, "volume_Å3_per_atom": 13.35, "magnetic_order": "none", "dimensions_of_bonding": 3, "is_polar": false, "nearest_neighbours_Å": {"Ni–Al": 2.35, "Ni–P": 2.35}, "neighbours": {"Ni": "4 Al at 2.35 Å and 4 P at 2.35 Å [NiP₄ tetrahedron]", "Al": "4 Ni at 2.35 Å and 6 P at 2.72 Å", "P": "4 Ni at 2.35 Å and 6 Al at 2.72 Å"}, "shortest_distances_of_other_pairs_Å": {"Ni–Ni": 3.84, "Al–Al": 3.84}, "lowest_mixture_of_other_formulas": [{"formula": "AlP", "space_group": "F-43m", "share_of_atoms": 0.444, "formation_energy_eV_per_atom": -0.746, "structure_is_from": "the Materials Project"}, {"formula": "Ni2P", "space_group": "Fm-3m", "share_of_atoms": 0.333, "formation_energy_eV_per_atom": -0.524, "structure_is_from": "Alexandria"}, {"formula": "NiAl", "space_group": "Pm-3m", "share_of_atoms": 0.222, "formation_energy_eV_per_atom": -0.676, "structure_is_from": "the Materials Project"}], "energy_above_that_mixture_meV_per_atom": 95}, "structure": {"cell": {"a": 5.431}, "sites": [["Ni", "4a", 0, 0, 0], ["Al", "4c", 0.25, 0.25, 0.25], ["P", "4d", 0.75, 0.75, 0.75]], "relaxed_in": "r²SCAN", "before_relaxation": {"source": "a calculated one from the Alexandria database", "space_group": "F-43m", "cell": {"a": 5.485}, "sites": [["Ni", "4a", 0, 0, 0], ["Al", "4c", 0.25, 0.25, 0.25], ["P", "4d", 0.75, 0.75, 0.75]]}}, "notes_on_the_results": {"notes": ["Through its 4 P, Ni shares faces with 4 Al, and corners with 12 Ni (Ni–P–Ni 109°) and 12 Al. Through its 6 P, Al shares faces with 4 Ni, edges with 12 Al, and corners with 12 Ni and 6 Al (Al–P–Al 180°).", "The Ni₂P in the mixture lies 33 meV per atom below a measured form, which is in space group P-62m (COD 1537576).", "No lower state came from starting with parallel spins.", "It has no gap, as the valence and conduction bands overlap, by at least 0.64 eV."]}, "run_times": {"relaxation_and_ground_state": ["The learned potential PET-OMat, first guess at the structure, which DFT may not use (3 atoms): 10 s on 4 vCPUs (Intel Xeon).", "r²SCAN single point, 4 runs (3 atoms): from 2 s (9×9×9 k-mesh, light settings) to 5 s (6×6×6 k-mesh, spin-polarised) on 4 vCPUs, summing to 14 s.", "r²SCAN relaxation, 2 runs (3 atoms, 5 steps): 4 s (1,024 k-points) and 18 s (17×17×17 k-mesh) on 4 vCPUs (Intel Xeon).", "r²SCAN single point with band energies, 3 runs (3 atoms, 10×10×10 k-mesh): from 5 s (bands at 177 k-points) to 6 s (bands at 572 k-points) on 4 vCPUs, summing to 16 s.", "Together these used 4.1 vCPU-minutes."]}}